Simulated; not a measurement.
{"formula": "Ag12InAl3", "space_group": "P4/mmm", "property": "optical response and colour of a metal", "method": {"name": "r²SCAN", "program": "dft", "known_error": "In our tests on 21 metals, its reflectance near 633 nm missed the measured one by 4 percentage points in the median, but by 19 to 28 in copper, TiN and AuAl₂, and in an earlier test by 38 in VN."}, "notes": ["The spectrum is that of independent particles, without local fields or spin–orbit coupling. The free electrons' damping isn't calculated, but taken as 0.1 eV. The transitions between bands are smeared by 0.1 eV, and their lifetimes, which would smooth peaks and dips, are left out.", "A reflectance is a flat surface's at normal incidence, and the colour is that of its mirror reflection in daylight. They and ε are means over polarisations. The film is free-standing and has that mean ε, and the sunlight is AM1.5G. The sphere is far smaller than the wavelength, and a value for a range is a mean over photon energy. The dip is the lowest clear local minimum from 390 to 750 nm, and its place is only rough.", "r²SCAN puts the filled d bands of Ag too high, so any transitions from them begin too low, in a true metal by some tenths of an eV.", "The lowest plasmon is taken as the first energy at which ε₁ rises through zero with an ε₂ under 2, or under 5 if that zero is sharp."], "structure": {"cell": {"a": 4.125, "c": 16.053}, "sites": [["Ag", "1a", 0, 0, 0], ["Ag", "1b", 0, 0, 0.5], ["Ag", "2g", 0, 0, 0.2554], ["Ag", "4i", 0, 0.5, 0.1331], ["Ag", "4i", 0, 0.5, 0.3778], ["In", "1c", 0.5, 0.5, 0], ["Al", "1d", 0.5, 0.5, 0.5], ["Al", "2h", 0.5, 0.5, 0.2552]], "relaxed_in": "r²SCAN", "starting_structure": "a calculated one from the Alexandria database"}, "values": {"unscreened_plasma_energy_of_free_electrons_eV": 8.06, "least_unscreened_plasma_energy_over_polarisations_eV": 7.94, "polarisation_of_plasmon_and_onset": "none, as they are those of the mean ε", "lowest_plasmon_eV": null, "interband_onset_eV": null, "reflectance_percent": {"450 nm": 66, "550 nm": 80, "633 nm": 79, "650 nm": 78}, "permittivity_at_633_nm": {"ε1": -18, "ε2": 12}, "dip_in_reflectance": {"wavelength_nm": 690, "reflectance_percent": 77}, "interband_ε2": {"0.5 eV": 29, "0.75 eV": 28, "1 eV": 8.5, "1.25 eV": 6.2, "1.5 eV": 9.1, "2 eV": 10, "3 eV": 6.5, "5 eV": 4.0}, "plasmonic_quality_−ε1/ε2_at_633_nm": 1.5, "colour_CIELAB": {"L*": 91, "a*": -1, "b*": 10, "C*": 10}, "sunlight_absorbed_by_an_opaque_piece_percent": 19, "daylight_through_a_10_nm_film_percent": 36, "width_of_hyperbolic_range_eV": 0.0, "absorption_of_a_small_sphere_in_water_um2_per_um3": {"400 to 700 nm": 23, "700 to 1350 nm": 2.4}, "mean_interband_ε2_from_800_to_2500_nm": 15}, "ground_state": {"method": "r²SCAN", "program": "dft", "energy_above_hull_meV_per_atom": 39, "magnetic_order": "none"}, "notes_on_the_results": {"notes": ["The free electrons' plasma energy is 8.06 eV (8.1 across c and 7.9 along c). The mean ε₁ first rises through zero at 8.31 eV, but with an ε₂ of 2.3 that is too damped to count as a plasmon. With such a loss a zero counts only if its width is under a fifth of its energy, and this one's width is more than that energy. The mean ε has no plasmon up to 22 eV.", "Up to 8 eV, the mean ε₂ of the transitions between bands has a local peak of 13 at 1.8 eV. It is already over 1 at 0.3 eV, the lowest energy that is looked at, so no onset is given.", "The absorption of a small sphere of it in water has no strong, clear peak between 0.5 and 5 eV, but rises to 106 μm² per μm³ by 5 eV. The sphere's plasmon needs ε₁ near −3.5 and a small ε₂."]}, "run_times": {"this_property": ["r²SCAN single point with independent-particle optics (16 atoms, 256 k-points, 128-point k-mesh for the optics, 210 bands, k·p interpolation between the k-points): 1.8 min on 4 vCPUs (AMD EPYC)."]}}